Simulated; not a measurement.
{"formula": "Eu6In2NH", "space_group": "Fm-3m", "property": "electric field gradients and quadrupole couplings", "method": {"name": "r²SCAN+rVV10", "program": "dft", "known_error": "In our tests on 74 crystals, none a known magnet or with a U, 83 quadrupole couplings lay typically 10% from the measured ones, but small ones can be far off, and in four salts with nearly degenerate d orbitals Fe's Mössbauer splittings were mostly 1.6 to 3 times too large."}, "notes": ["The gradients are for atoms at rest. Vzz is the tensor's principal value of largest size. A coupling is the size of eQVzz/h, for the isotope's tabulated quadrupole moment Q (Stone, IAEA, INDC(NDS)-0833, 2021).", "Spin–orbit coupling is left out, which can move the gradients at and beside Eu and In. In our tests it moved some heavy elements' by next to nothing, and Bi's in Bi₂Se₃ by over half.", "We haven't compared a gradient at Eu with measurement, so the known error doesn't cover it.", "Our tests had no ²H, and no ¹⁴N in a molecule. Where water or a CH₃, NH₃ or NH₄ group turns, a measured coupling is an average, and can be far smaller.", "The remaining notes are on the crystal's structure and ground state.", "r²SCAN can make the volume of a compound of divalent Eu 5% too small. It also binds trivalent Eu too weakly, by about 0.6 eV for each Eu atom beyond its usual error, in our test against measurement."], "caution": "Some of these results are doubtful; see the notes after them.", "values": {"sites": {"Eu": {"Vzz_1e21_V_per_m2": -13.8, "asymmetry": 0.19, "Vzz_axis": "along ⟨100⟩ (along its bonds to H and N)", "isotope": "151Eu", "quadrupole_coupling_size_MHz": 301, "highest_NQR_line_MHz": 89.7}, "In": {"Vzz_1e21_V_per_m2": -4.46, "asymmetry": 0.0, "isotope": "115In", "quadrupole_coupling_size_MHz": 83.3, "highest_NQR_line_MHz": 13.9}, "N": {"Vzz_1e21_V_per_m2": 0.41, "asymmetry": 0.0, "isotope": "14N", "quadrupole_coupling_size_MHz": 0.205, "highest_NQR_line_MHz": 0.154}, "H": {"Vzz_1e21_V_per_m2": -0.06, "asymmetry": 0.0, "isotope": "2H", "quadrupole_coupling_size_MHz": 0.0038, "highest_NQR_line_MHz": 0.0029}}}, "structure": {"cell": {"a": 10.131}, "sites": [["Eu", "24e", 0.242, 0, 0], ["In", "8c", 0.25, 0.25, 0.25], ["N", "4a", 0, 0, 0], ["H", "4b", 0.5, 0.5, 0.5]], "relaxed_in": "r²SCAN+rVV10", "starting_structure": "a guess, made by putting other elements into another crystal's structure, and relaxing or resizing it with learned potentials"}, "ground_state": {"method": "r²SCAN+rVV10", "program": "dft", "energy_above_hull_meV_per_atom": 0, "magnetic_order": "antiferromagnetic", "kind_of_order_is_decided_in_this_method": false}, "notes_on_the_results": {"notes": ["At In, N and H, a coarser mesh of k-points may change the gradient by up to a quarter, or by 0.04 × 10²¹ V/m² where it is small.", "The gradients are those of the magnetic state, whose order, uneven filling of the orbitals or slight distortion can give a site a gradient or an asymmetry that the structure's symmetry forbids. Where it makes a site's atoms differ, the largest is given. Vzz runs from −13.8 to −9.8 at Eu. An NQR line leaves out the hyperfine field of that order, which would split it.", "The remaining notes are on the crystal's structure and ground state.", "The magnetic order is undecided, since the lowest states are too close to rank with confidence.", "In its magnetic order, a distortion strains the crystal by up to 1.7% and shifts atoms by up to 0.02 Å, which is averaged out in the structure that is given.", "r²SCAN puts europium's filled 4f states too high, which often closes a gap. In that functional the crystal's electrons nearly fill whole bands, so the real one may well be a semiconductor.", "r²SCAN+rVV10 can choose the wrong magnetic order in a metal."]}, "run_times": {"this_property": ["r²SCAN+rVV10 single point with electric field gradients, 2 runs (20 atoms, spin-polarised): 77 s (392 k-points) and 1.7 min (245 k-points) on 16 vCPUs (Intel Xeon)."]}}